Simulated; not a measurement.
{"formula": "Nb3Sb2Te5", "space_group": "I-43m", "property": "Seebeck coefficient against doping and temperature", "of": {"carriers": "electrons"}, "method": {"name": "Boltzmann equation at a constant relaxation time, on HSE06's bands with spin–orbit coupling, as our own script fitted them to its levels and r²SCAN's", "program": "The DFT code and BoltzTraP2 26.3.1", "known_error": "In our tests on 16 doped crystals with gaps under 1 eV in r²SCAN, it missed 66 measured coefficients by 20 μV/K in the median, and nine in ten by under 70."}, "notes": ["BoltzTraP2 interpolated the bands from 51 k-points that symmetry leaves distinct, and misses further points near the edges by about 3 meV.", "Each mass is that of one parabolic band with as many electrons and the same conductivity or Seebeck coefficient. Those are of the electrons alone, and count the undoped crystal's own among them.", "While one sign of carrier conducts, the coefficient depends on how the relaxation time changes with energy, and not on its length. The second set of values has scattering in proportion to the density of states, which in doped crystals missed measurements by more, nearly always falling short, and sometimes had the wrong sign.", "The highest power factor is sought among the dopings of 10¹⁷ to 10²¹ per cm³ that give the coefficient the carriers' own sign, and leave the Fermi level within 0.5 eV of the gap.", "Doping only moves the Fermi level in the static crystal's bands, which is crude at 10²¹ per cm³. Phonon drag and polarons are left out, and whether the crystal can be so doped or so heated isn't calculated."], "caution": "Some of these results are doubtful; see the notes after them.", "values": {"net_doping_per_cm3": [1e+18, 1e+19, 1e+20, 1e+21], "seebeck_coefficient_microvolt_per_K": {"300 K": [-466, -280, -154, -67], "600 K": [-638, -441, -256, -92], "900 K": [-583, -497, -303, -117]}, "seebeck_coefficient_with_scattering_by_density_of_states_microvolt_per_K": {"300 K": [-363, -173, -17, 9], "600 K": [-511, -314, -127, -9], "900 K": [-553, -392, -199, -44]}, "conductivity_over_relaxation_time_1e18_per_ohm_m_s": {"300 K": [0.052, 0.49, 3.5, 16], "600 K": [0.023, 0.22, 2.0, 13], "900 K": [0.017, 0.14, 1.4, 10]}, "undoped_seebeck_coefficient_microvolt_per_K": {"600 K": -80, "900 K": 99}, "undoped_seebeck_coefficient_with_scattering_by_density_of_states_microvolt_per_K": {"600 K": -675, "900 K": -287}, "undoped_conductivity_over_relaxation_time_1e18_per_ohm_m_s": {"600 K": 0.00011, "900 K": 0.0081}, "undoped_carriers_of_each_sign_per_cm3": {"600 K": 2600000000000000.0, "900 K": 2.5e+17}, "fermi_level_above_the_conduction_band_bottom_eV": {"300 K": [-0.07, -0.01, 0.07, 0.17], "600 K": [-0.25, -0.13, 0.0, 0.15], "900 K": [-0.45, -0.27, -0.09, 0.12]}, "conductivity_mass_in_electron_masses": {"300 K": [0.54, 0.57, 0.81, 1.8], "600 K": [1.2, 1.3, 1.4, 2.3], "900 K": [1.9, 1.9, 2.0, 2.8]}, "seebeck_mass_in_electron_masses": {"300 K": [0.81, 0.87, 1.4, 2.3], "600 K": [1.5, 1.5, 1.7, 1.6], "900 K": [1.6, 1.6, 1.6, 1.4]}, "highest_power_factor_over_relaxation_time_1e10_W_per_m_K2_s": {"300 K": 10, "600 K": 16, "900 K": 18}, "doping_at_that_power_factor_per_cm3": {"300 K": 4e+20, "600 K": 3e+20, "900 K": 4e+20}, "seebeck_coefficient_at_that_power_factor_microvolt_per_K": {"300 K": -111, "600 K": -174, "900 K": -188}, "gap_of_these_bands_eV": 1.17}, "structure": {"cell": {"a": 9.892}, "sites": [["Nb", "12e", 0.3429, 0, 0], ["Sb", "8c", 0.1659, 0.1659, 0.1659], ["Te", "8c", 0.3368, 0.3368, 0.3368], ["Te", "12d", 0.25, 0.5, 0]], "relaxed_in": "r²SCAN", "starting_structure": "a calculated one from the Materials Project"}, "ground_state": {"method": "r²SCAN", "program": "dft", "energy_above_hull_meV_per_atom": 6, "magnetic_order": "none"}, "notes_on_the_results": {"notes": ["The bands are r²SCAN's, corrected by a fit to HSE06's own levels at 33 k-points. Near the edges the fit misses a point that is left out of it by about 5 meV, on average.", "The bands have a gap of 1.17 eV, against a gap of 0.97 eV in r²SCAN with spin–orbit coupling.", "Within 0.3 eV of their bottom, the conduction bands have minima at P (2 valleys), at N (6 valleys, 0.09 eV higher) and at a point near k = (0.77, 0.22, 0.22) (8 valleys, 0.16 eV higher). Here k is in the reciprocal axes of the conventional cell. Valleys with a barrier of under 15 meV between them count as one.", "The undoped crystal's own electrons and holes change the coefficient by 10 μV/K or more up to 10¹⁸ per cm³ at 900 K, and the second set's often at heavier doping and lower temperature too. Those values hang on the gap, and on giving electrons and holes the same relaxation time.", "The undoped values hang on the gap, and the coefficient above all on the assumption that electrons and holes have the same relaxation time. At 900 K the two sets disagree even in its sign, so the bands alone don't settle it. At 600 K they hold only for a perfect crystal, since a real one's defects can outnumber so few carriers. At 600 K the coefficient can be tens of μV/K off, since the sums count no state over 18 kT from the Fermi level. At 300 K the gap is too wide for the sums to give them.", "The remaining notes are on the crystal's structure and ground state.", "Without spin–orbit coupling, a narrow gap in r²SCAN of a compound of Sb, Te, Hg or Tl can be too wide as well as too narrow."]}, "run_times": {"this_property": ["r²SCAN+SOC single point with band energies, 5 runs (20 atoms, 3×3×3 k-mesh): from 14 s (bands at 3 k-points) to 2.2 min (bands at 32 k-points) on 16 vCPUs (AMD EPYC), summing to 5.2 min.", "Gaussian-process model of a hybrid's correction to the bands, 3 runs: 1 to 2 s each on 4 vCPUs (AMD EPYC), summing to 4 s.", "HSE06+SOC single point with band energies, 5 runs (20 atoms, 2×2×2 k-mesh, bands at 6 k-points, light settings): 2.4 to 3.5 min each on 32 vCPUs (AMD EPYC), summing to 14 min.", "BoltzTraP2, band interpolation and Boltzmann transport (20 atoms, 40 bands, 51 irreducible k-points): 6 s on 4 vCPUs (AMD EPYC).", "BoltzTraP2, band interpolation and search for valleys (20 atoms, 40 bands, 51 irreducible k-points): 2 s on 4 vCPUs (AMD EPYC).", "Together these used 9.1 vCPU-hours."]}}